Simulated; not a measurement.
{"formula": "KMnOsO6", "space_group": "P312", "property": "effective masses", "method": {"name": "r²SCAN without spin–orbit coupling or phonons, as the bare bands' conductivity masses, averaged over each edge's carriers at 300 K", "program": "The DFT code and BoltzTraP2 26.3.1"}, "notes": ["A carrier's mass is the harmonic mean over directions.", "The distance to the next band is the least at one k-point, among the states within 0.1 eV of the edge.", "The masses are averaged over magnetic domains.", "Spin–orbit coupling on its heavy atoms can change the masses markedly.", "The moments are held in their order, which a real crystal may have lost at 300 K. Another order, even of nearly the same energy, can halve or double a heavy mass.", "Values are capped at 50 mₑ. A heavier mass is only rough, and the interpolation's noise can make it far too light.", "The magnetic cell is 4 times as large as the crystal's primitive cell. That folds the bands, so the next band can be the same one, brought from another wavevector.", "The remaining notes are on the crystal's structure and ground state.", "With spin–orbit coupling a gap in r²SCAN is usually too narrow, so it needn't be nearer the real one than the gap without.", "The magnetic orders were compared without spin–orbit coupling, which is strong on Os, and can change which is lowest.", "r²SCAN can choose the wrong magnetic order, or give one to a crystal that really has none."], "caution": "Some of these results are doubtful; see the notes after them.", "structure": {"cell": {"a": 5.065, "c": 5.887}, "sites": [["K", "1a", 0, 0, 0], ["Mn", "1d", "1/3", "2/3", 0.5], ["Os", "1f", "2/3", "1/3", 0.5], ["O", "6l", 0.3954, 0, 0.6794]], "relaxed_in": "r²SCAN", "starting_structure": "a calculated one from the Alexandria database"}, "values": {"electron_mass_mₑ": 8.2, "electron_masses_by_direction_mₑ": {"in the ab plane": 5.7, "along c": "over 50"}, "electron_density_of_states_mass_mₑ": 9.0, "effective_density_of_conduction_states_at_300_K_per_cm3": 6.8e+20, "distance_to_the_next_conduction_band_of_its_spin_eV": 0.01, "hole_mass_mₑ": "over 50", "hole_masses_by_direction_mₑ": {"in the ab plane": 44, "along c": "over 50"}, "hole_density_of_states_mass_mₑ": 20, "effective_density_of_valence_states_at_300_K_per_cm3": 2.2e+21, "distance_to_the_next_valence_band_of_its_spin_eV": 0.03}, "ground_state": {"method": "r²SCAN", "program": "dft", "energy_above_hull_meV_per_atom": 70, "magnetic_order": "antiferromagnetic"}, "notes_on_the_results": {"notes": ["Electrons: 5.71 mₑ in the ab plane and 57 along c, with a harmonic mean of 8.15. Their density-of-states mass, with all bands and valleys, is 9.00 mₑ. At the edge's own wavevector, the next band of its spin lies 0.05 eV higher. Among the states within 0.1 eV of the edge, that vertical distance falls to about 0.01 eV.", "Holes: 43.9 mₑ in the ab plane and 94 along c, with a harmonic mean of 53. Their density-of-states mass, with all bands and valleys, is 19.6 mₑ. At the edge's own wavevector, the next band of its spin lies 0.07 eV lower. Among the states within 0.1 eV of the edge, that vertical distance falls to about 0.03 eV.", "The gap of these bands, 0.60 eV, is well under HSE06's, 1.72, but HSE06 can overstate the gaps of such compounds, so either may be the nearer.", "The real crystal may be a metal, without these band edges.", "The remaining notes are on the crystal's structure and ground state.", "In its magnetic order, a distortion shifts atoms by up to 0.06 Å, which is averaged out in the structure that is given.", "The ground state's band edges weren't searched for again with spin–orbit coupling, so its gap with that may be too wide.", "Without a U, the gap in r²SCAN of a compound with moments on an open d shell can be several times too narrow."], "on_the_method": {"known_error": "We have no test on magnets or on bands as narrow as its electrons' and holes', whose masses depend strongly on the functional, and whose real carriers often hop as small polarons."}}, "run_times": {"this_property": ["r²SCAN single point with band energies, 6 runs (36 atoms, 128 k-points, spin-polarised): from 66 s (bands at 1 k-point) to 9.3 min (bands at 320 k-points) on 16 vCPUs, summing to 26 min.", "BoltzTraP2, band interpolation and Boltzmann transport (36 atoms, 18 bands, 295 irreducible k-points): 5 s on 4 vCPUs (AMD EPYC).", "Together these used 7.0 vCPU-hours."]}}